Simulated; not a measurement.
{"formula": "Pb2RhF7", "space_group": "P2_1/c", "property": "elastic stiffness", "method": {"name": "r²SCAN, from the stresses under strains of about 1% with the atoms relaxed, at 0 K", "program": "dft", "known_error": "In our tests of r²SCAN on semiconductors and insulators without moments, the bulk modulus was typically 6% from the measured one (167 crystals), and the shear modulus 4%, mostly too high (57)."}, "notes": ["The constants are the independent ones, in Voigt's notation, with x along a and y in the plane of a and b.", "The first three moduli are a polycrystal's, as Hill's means of Reuss's and Voigt's bounds, and they give the sound speeds and the Debye temperature. The hydrostatic bulk modulus is a single crystal's, in the limit of zero pressure. The minimum conductivity is Cahill's estimate of what vibrations alone would carry in the same solid fully disordered, at high temperature, and isn't the crystal's.", "An elastically stable crystal can still have unstable vibrations.", "The values leave out spin–orbit coupling.", "The remaining notes are on the crystal's structure and ground state.", "In our tests on compounds of Rh, Ir, Pd, Pt or Au with oxygen or a halogen, the gap in r²SCAN was typically 30 to 50% narrower than HSE06's, which may itself be too wide.", "With spin–orbit coupling a gap in r²SCAN is usually too narrow, so it needn't be nearer the real one than the gap without."], "caution": "The crystal's structure or ground state is in some doubt; see the notes after the results.", "structure": {"cell": {"a": 5.58, "b": 11.933, "c": 8.768, "beta": 90.79}, "sites": [["Pb", "4e", 0.2164, 0.2074, 0.05], ["Pb", "4e", 0.2335, 0.5544, 0.1527], ["Rh", "4e", 0.3048, 0.6319, 0.6811], ["F", "4e", 0.0064, 0.7218, 0.7184], ["F", "4e", 0.1059, 0.1045, 0.5079], ["F", "4e", 0.116, 0.0093, 0.1815], ["F", "4e", 0.2137, 0.6647, 0.4664], ["F", "4e", 0.3996, 0.0531, 0.8734], ["F", "4e", 0.4139, 0.5992, 0.8939], ["F", "4e", 0.49, 0.2313, 0.3165]], "relaxed_in": "r²SCAN", "starting_structure": "a measured one from the Crystallography Open Database"}, "values": {"bulk_modulus_GPa": 58.4, "shear_modulus_GPa": 19.0, "young_modulus_GPa": 51.4, "poisson_ratio": 0.35, "elastically_stable": true, "elastic_constants_GPa": {"C11": 80.8, "C12": 50.9, "C13": 45.3, "C22": 81.2, "C23": 54.3, "C33": 67.4, "C44": 25.1, "C55": 32.6, "C66": 19.3, "C15": 4.1, "C25": -0.8, "C35": -3.5, "C46": 1.2}, "density_g_per_cm3": 7.4, "hydrostatic_bulk_modulus_GPa": 57.8, "bulk_modulus_bounds_GPa": [57.8, 58.9], "shear_modulus_bounds_GPa": [17.3, 20.7], "universal_anisotropy_index": 0.98, "bulk_over_shear_modulus": 3.07, "young_moduli_along_x_y_z_GPa": [43.8, 33.3, 28.0], "linear_compressibilities_along_x_y_z_per_TPa": [5.61, 3.02, 8.65], "longitudinal_sound_speed_km_per_s": 3.36, "transverse_sound_speed_km_per_s": 1.6, "mean_sound_speed_km_per_s": 1.8, "debye_temperature_K": 220, "minimum_lattice_thermal_conductivity_W_per_m_K": 0.61}, "ground_state": {"method": "r²SCAN", "program": "dft", "energy_above_hull_meV_per_atom": 0, "magnetic_order": "none"}, "notes_on_the_results": {"notes": ["The remaining notes are on the crystal's structure and ground state.", "The ground state's band edges weren't searched for again with spin–orbit coupling, so its gap with that may be too wide."]}, "run_times": {"this_property": ["r²SCAN relaxation in a fixed cell for the elastic constants, 9 runs (40 atoms, 36 k-points): from 15 s (1 step) to 47 s (6 steps) on 16 vCPUs, summing to 5.4 min."]}}